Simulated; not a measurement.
{"formula": "Ti3MoSn2", "space_group": "Cmmm", "property": "magnetic ground state among collinear orders", "method": {"name": "r²SCAN", "program": "dft", "known_error": "On metals with no moment on V to Ni or in an f shell in our tests, it told rightly whether a magnet has a net moment or is an antiferromagnet in 4 of 7, gave moments to 7 of 18 that have no magnetic order, and made weak magnets' moments several times too large. Its competing phases and elements may have used any of our builds. Put on one zero, their energies agreed within 0.13 meV per atom in nine of ten, but about one magnetic run in fifty ended in another state."}, "notes": ["The moments are spins alone, and a site's is that within a sphere whose radius is about 0.4 of its atom's shortest bond.", "A label such as Ti2 counts that element's sites, in the structure's order.", "The values with spin–orbit coupling rest on a further run, with no atom moved and the spins started along c. All the others leave it out."], "caution": "Some of these results are doubtful; see the notes after them.", "values": {"magnetic_order": "antiferromagnetic", "kind_of_order_is_decided_in_this_method": true, "net_moment_μB_per_formula_unit": 0.0, "site_moments_μB": {"Ti2": [0.35, -0.35]}, "with_spin_orbit": {"sizes_of_spin_moments_μB": {"Ti": {"from": 0.0, "to": 0.35}}}, "without_it_on_the_same_k_points": {"sizes_of_spin_moments_μB": {"Ti": {"from": 0.0, "to": 0.35}}}, "list_of_orders": [{"order": "the ground state's order (spins opposed in none of the Ti2–Ti2 pairs at 3.72 Å, all at 4.35 Å and none at 4.38 Å)", "energy_meV_per_magnetic_atom": -5.1}, {"order": "parallel spins", "energy_meV_per_magnetic_atom": 0}, {"order": "spins opposed in all of the Ti2–Ti2 pairs at 3.72 Å, none at 4.35 Å and none at 4.38 Å", "energy_meV_per_magnetic_atom": 3.2}, {"order": "no moments", "energy_meV_per_magnetic_atom": 6.1}]}, "structure": {"cell": {"a": 4.382, "b": 13.074, "c": 3.718}, "sites": [["Ti", "2a", 0, 0, 0], ["Ti", "4i", 0, 0.3338, 0], ["Mo", "2c", 0.5, 0, 0.5], ["Sn", "4j", 0, 0.1571, 0.5]], "relaxed_in": "r²SCAN", "starting_structure": "a calculated one from the Alexandria database"}, "ground_state": {"method": "r²SCAN", "program": "dft", "energy_above_hull_meV_per_atom": 62}, "notes_on_the_results": {"notes": ["By their coarse meshes of k-points, the list's energies can be several meV off.", "Spins are parallel out to 3.72 Å, and opposed in all of the Ti2–Ti2 pairs at 4.35 Å and in none at 4.38 Å. The spins form (010) layers 2.2 to 4.3 Å apart, two up and two down. DFT often gives a metal weak moments that the real one lacks, so this one's may not be real.", "This is the lowest state found from 13 collinear starts. The list's distances and energies, per magnetic atom, are from rougher runs with fewer k-points, on the structure relaxed from parallel spins. With the full k-points, and relaxed only where that promised a gain, this state lies 4.6 meV per magnetic atom below parallel spins. Relaxing this order promised next to no gain, so its structure is the one to which the parallel start relaxed. The atoms that count as magnetic here are 2/3 of the Ti."]}}